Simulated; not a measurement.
{"formula": "RbK3(O2)3", "space_group": "R-3c", "property": "magnetic ground state among collinear orders", "method": {"name": "r²SCAN", "program": "dft", "known_error": "On oxides and halides that come out as metals without a U in our tests, it told rightly whether a magnet has a net moment or is an antiferromagnet in 25 of 44, and gave moments to 32 of 38 that have no magnetic order. Its competing phases and elements may have used any of our builds. Put on one zero, their energies agreed within 0.13 meV per atom in nine of ten, but about one magnetic run in fifty ended in another state."}, "notes": ["The moments are spins alone, and a site's is that within a sphere whose radius is about 0.4 of its atom's shortest bond.", "r²SCAN can give a metal moments that are too large, or that the real one lacks, and can choose the wrong order."], "caution": "Some of these results are doubtful; see the notes after them.", "values": {"magnetic_order": "ferromagnetic", "kind_of_order_is_decided_in_this_method": false, "net_moment_μB_per_formula_unit": 2.0, "magnetisation_T": 0.12, "site_moments_μB": {"O": 0.23}, "spin_polarisation_at_fermi_level_percent": -100, "whole_band_gap_of_the_insulating_spin_eV": 3.59, "list_of_orders": [{"order": "parallel spins", "energy_meV_per_magnetic_atom": 0}, {"order": "spins opposed in 2/3 of the O–O pairs at 3.49 Å and none at 3.74 Å", "energy_meV_per_magnetic_atom": 2.3}, {"order": "spins opposed in none of the O–O pairs at 3.49 Å and 2/3 at 3.74 Å", "energy_meV_per_magnetic_atom": 2.3}, {"order": "spins opposed in 1/3 of the O–O pairs at 3.49 Å and 1/3 at 3.74 Å", "energy_meV_per_magnetic_atom": 4.2}]}, "structure": {"cell": {"a": 13.235, "c": 7.859}, "sites": [["Rb", "6b", 0, 0, 0], ["K", "18e", 0.4802, 0, 0.25], ["O", "36f", 0.032, 0.2048, 0.3243]], "relaxed_in": "r²SCAN", "starting_structure": "a calculated one from the Alexandria database"}, "ground_state": {"method": "r²SCAN", "program": "dft", "energy_above_hull_meV_per_atom": 41}, "notes_on_the_results": {"notes": ["A second start reached a lower form with another magnetic state, so the kind of order isn't decided.", "By their coarse meshes of k-points, the list's energies can be several meV off.", "The polarisation is averaged over about 0.1 eV, and is negative since it favours the minority spin.", "Started from a learned potential's guess instead, DFT relaxes the crystal into another form, with space group C2/c and 19.17 Å³ per atom, which is 15 meV per atom lower, and which the energy above the hull doesn't count. That form is antiferromagnetic, with moments of up to 0.29 μB within atomic spheres.", "The magnetic order is undecided, since the lowest states are too close to rank with confidence. One of them has opposed spins and no net moment, and the values are for another.", "This is the lowest state found from 13 collinear starts. The list's distances and energies, per O, are from rougher runs with fewer k-points, on the structure relaxed from parallel spins. With the full k-points, and relaxed only where that promised a gain, the best other state lies 2.2 meV per O higher. The list leaves out further states, from +5.2 up.", "It is a half-metal, with its gap in the majority spin. The crystal's O₂ or O₃ groups have unpaired electrons, which r²SCAN spreads into a band. The superoxides of K, Rb and Cs are really insulators (Kováčik et al., 2012, arXiv:1206.1423), and this crystal may well be one too."]}}